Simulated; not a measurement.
{"formula": "CeZnTl", "space_group": "P6_3/mmc", "property": "a calculation that gave no result", "of": {"calculation": "magnetocrystalline anisotropy", "settings": {"functional": "r2SCAN", "self-consistent": false}}, "method": {"name": "magnetocrystalline anisotropy, for the crystal as relaxed in r²SCAN", "program": "dft"}, "notes": ["The remaining notes are on the crystal's structure and ground state.", "A real form can lie above another if it is made at high pressure or temperature. DFT can also misrank two forms, as r²SCAN puts rutile above anatase, and hcp Co above bcc.", "r²SCAN leaves the 4f electron of trivalent Ce at the Fermi level, which can make an insulator a metal. A partly filled 4f shell has several states in r²SCAN, and a calculation can end in one that is up to 0.1 eV per atom above the lowest.", "r²SCAN can give a metal moments that are too large, or that the real one lacks, and can choose the wrong order."], "caution": "The crystal's structure or ground state is in some doubt; see the notes after the results.", "structure": {"cell": {"a": 4.762, "c": 7.686}, "sites": [["Ce", "2a", 0, 0, 0], ["Zn", "2c", "1/3", "2/3", 0.25], ["Tl", "2d", "1/3", "2/3", 0.75]], "relaxed_in": "r²SCAN", "starting_structure": "a calculated one from the Materials Project"}, "ground_state": {"method": "r²SCAN", "program": "dft", "energy_above_hull_meV_per_atom": 40, "magnetic_order": "antiferromagnetic", "kind_of_order_is_decided_in_this_method": false}, "notes_on_the_results": {"notes": ["The anisotropy is not settled, since the spins' response to spin–orbit coupling could not be solved.", "The remaining notes are on the crystal's structure and ground state.", "The crystal lies 40 meV per atom above another structure of this formula, one from OQMD in space group P6_3mc.", "The magnetic order is undecided, since the lowest states are too close to rank with confidence."]}, "run_times": {"this_calculation": ["r²SCAN single point with force-theorem magnetic anisotropy, stopped by an error (12 atoms, 128 k-points, spin-polarised): 63 s on 16 vCPUs (AMD EPYC)."]}}